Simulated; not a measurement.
{"series": "Co(acac)2* → Co(acac)* + acac* (acac is acetylacetonate, C5H7O2) on CoAl(110)", "what_changes": "the layer that covers the face", "about": "These values are gathered from the members' own records, and the series may have further members that aren't given here. A pair of members is compared in the methods that have both. The methods disagree on it if two put it in opposite orders, each by more than any stated margin, and it's otherwise too close to tell if one is within that margin. Signs are counted likewise. A percentage is null where the mean size is within the margin. Agreement between methods doesn't show that they're right.", "quantities": [{"quantity": "the top above the free molecule, in eV", "methods_and_checks": ["Plane-wave PAW DFT. rev-vdW-DF2 made the structures and vibrations, from starts that learned potentials proposed, and r²SCAN+rVV10, optB88-vdW and RPBE are single points on those structures. optB88-vdW is close kin to rev-vdW-DF2, so their agreement shows little. RPBE has no dispersion, so it binds large fragments too weakly, to the slab and to each other. A star marks what is adsorbed. Energies are electronic, with no zero-point energy unless they say so. PET-MAD ran with D3 dispersion. A covered cell keeps its whole layer, and no barrier to getting through that is counted. Against 15 barriers of small molecules on Ru, Rh, Ir and NiAl, derived from measurements (three are those of functionals that match molecular beams, one of them RPBE), the mean absolute error was 0.41 eV (46% of the mean size) in rev-vdW-DF2, 0.50 (55%) in r²SCAN+rVV10, 0.35 (39%) in optB88-vdW and 0.16 (18%) in RPBE. On average rev-vdW-DF2 put the 7 from the gas 0.56 eV (77%) too low, the 5 splittings on the surface 0.29 eV (31%) too low and the 3 recombinations 0.28 eV (22%) too high. In rev-vdW-DF2, 29 differences between them of over 0.2 eV (0.87 on average) were 58% off, and 86% had the right sign. So rev-vdW-DF2 missed our pass mark (0.2 eV and 25%, with differences under 50% off and 85% right in sign). RPBE met it. Trends between faces are barely tested. No measured case had a halogen, a precursor or a large ligand, or was on Mo or a silicide. That check is of clean faces. Among spectators only two values were checked, water's binding among O on Ru and CO's barrier to burning among O on Rh (with 0.44 of a layer, against the measured 0.5), and the mean absolute error was 0.18 eV (20% of the mean size) in rev-vdW-DF2, 0.33 (37%) in r²SCAN+rVV10, 0.18 (21%) in optB88-vdW and 0.27 (30%) in RPBE. These are too few for a pass."], "members": [{"member": "none", "rev-vdW-DF2": -1.81, "optB88-vdW": -1.74, "RPBE": 1.03}, {"member": "CH3*, 8 in the cell, or 5.0 a nm²", "note": "On the lowest proposed path DFT couldn't converge this step's saddle, so the barrier is only an estimate, which may be too high or too low. Its own record lists doubts. ", "rev-vdW-DF2": -0.59, "optB88-vdW": -1.1, "RPBE": 1.75}], "agreement": {"margin": 0.05, "all methods but RPBE": {"on_each_member's_sign": {"agree": 2, "disagree": 0}, "on_each_pair's_order": {"agree": 1, "disagree": 0}}, "all methods": {"on_each_member's_sign": {"agree": 0, "disagree": 2}, "on_each_pair's_order": {"agree": 1, "disagree": 0}}, "optB88-vdW against rev-vdW-DF2": {"on_each_member's_sign": {"agree": 2, "disagree": 0}, "on_each_pair's_order": {"agree": 1, "disagree": 0}, "mean_difference": -0.22, "mean_absolute_difference_as_percent_of_the_mean_size": 24.2, "mean_absolute_difference_in_changes_between_members_as_percent_of_their_mean_size": 47.5}, "RPBE against rev-vdW-DF2": {"on_each_member's_sign": {"agree": 0, "disagree": 2}, "on_each_pair's_order": {"agree": 1, "disagree": 0}, "mean_difference": 2.59, "mean_absolute_difference_as_percent_of_the_mean_size": 215.8, "mean_absolute_difference_in_changes_between_members_as_percent_of_their_mean_size": 41.0}}}]}